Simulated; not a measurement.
{"formula": "SrCaP2", "space_group": "P-62m", "property": "point defect", "of": {"defect": "S on P's site", "site": ["P", "4h", "1/3", "2/3", 0.3093]}, "method": {"name": "DD-RSH-CAM supercell at one k-point, with the atoms held where r²SCAN+rVV10 left them after a search in PBEsol, and corrected for its size", "program": "VASP 6.6.1, with our DFT code for the band gap and the permittivities, and pydefect 0.10.1 for the correction", "known_error": "Seventeen donors' levels were 0.19 eV from measured ones on average, but the six deeper than 0.1 eV were 0.4 off and the worst 1.7."}, "notes": ["Charges from +1 to −1 were calculated, in a supercell of 48 atoms whose images lie 9.8 Å apart. There, at one mean-value k-point, away from Γ, VASP relaxed eleven defect structures with PBEsol, and then, with r²SCAN+rVV10, the best at each charge that the defect held. A relaxation stops, often at its first step in the second functional, once it is predicted to gain under 4 meV more in the first or 8 meV in the second, and that gain is counted. One that runs out of steps may have up to 50 meV left. The size correction (after Kumagai and Oba) uses a static permittivity of 9.7 to 14.4 by axis. Of two sites it is on the one that is lowest at a charge of +1, by 0.10 eV in PBEsol. Its other charges were started only there, and on another site its levels may differ.", "VASP then ran DD-RSH-CAM on four of the defect's structures and on the perfect cell, with the atoms held. Those are the states that were stable in r²SCAN or might become so, and the hybrid hasn't tested any other charge. The valence-band top is the perfect cell's highest level, moved by r²SCAN's step from its k-point to the true top, and the gap of 1.3 eV is DD-RSH-CAM's by our DFT code. DD-RSH-CAM's share of exact exchange falls from 100% at short range to 14% at long range, which is the inverse of the crystal's electronic permittivity, and is half way between at 0.4 Å.", "Only the nearest neighbours are listed, so longer bonds may be left out."], "caution": "Some of these results are doubtful; see the notes after them.", "structure": {"cell": {"a": 7.794, "c": 5.924}, "sites": [["Sr", "3f", 0.3618, 0, 0], ["Ca", "3g", 0.6927, 0, 0.5], ["P", "2e", 0, 0, 0.194], ["P", "4h", "1/3", "2/3", 0.3093]], "relaxed_in": "r²SCAN+rVV10", "starting_structure": "a calculated one, made by putting other elements into a structure from the Materials Project or the Crystallography Open Database and relaxing it with the learned potential PET-OMat"}, "values": {"host_band_gap_eV": 1.35, "stable_charges": [1, 0, -1], "transition_levels": [{"charges": "+1/0", "above_valence_band_eV": 0.39, "below_conduction_band_eV": 0.95}, {"charges": "0/-1", "above_valence_band_eV": 0.49, "below_conduction_band_eV": 0.85}]}, "ground_state": {"method": "r²SCAN+rVV10", "program": "our DFT code", "energy_above_hull_meV_per_atom": 0, "magnetic_order": "none"}, "notes_on_the_results": {"notes": ["As the Fermi level rises through the gap, the defect's charge goes from +1 to 0, then −1. (+1/0) lies 0.39 eV above the valence-band top and 0.95 eV below the conduction-band bottom. (0/−1) lies 0.49 eV above the valence-band top and 0.85 eV below the conduction-band bottom.", "Counting from the valence-band top, the study from r²SCAN+rVV10's energies, in HSE06's gap of 1.1 eV, has (+1/0) unsettled at 0.14 eV; (0/−1) at 0.35 eV. That puts (0/−1) 0.78 eV below HSE06's conduction-band bottom. That study's energy at a charge of 0 isn't plain r²SCAN's, whose self-interaction tends to spread a carrier. The trapped hole's energy is taken from its orbital, as calculated in the same structure without that carrier.", "At a charge of +1, it has 1 P at 2.19 Å, where P had 1 P at 2.26 Å. At a charge of 0, with one unpaired electron and 74% of the atoms' spin on one P and one S, it has 1 P at 2.61 Å, 3 Ca at 2.96 Å and 3 Sr at 3.00 Å, where P had 1 P at 2.26 Å, 3 Ca at 2.93 Å and 3 Sr at 3.10 Å. At a charge of −1, it has 3 Sr at 2.90 Å, 3 Ca at 2.92 Å and 2 P at 3.08 to 3.23 Å, where P had 1 P at 2.26 Å, 3 Ca at 2.93 Å and 3 Sr at 3.10 Å, and lies 0.4 Å off the site.", "With self-interaction taken out, the study in r²SCAN traps a hole 0.35 eV from the valence-band top, at a charge of 0. Methods can differ by half an eV or more on such a carrier, even on one structure.", "The charge 0 is stable by only 0.05 eV, which is within this method's error, so it may not be stable at all.", "The remaining notes are on the crystal's structure and ground state.", "At its size, the gap in r²SCAN+rVV10 is typically 20 to 40% too narrow, by our tests, and can be under half the real one."]}, "run_times": {"this_property": ["Our DFT code, r²SCAN DFPT permittivity and Born charges with their ground state (12 atoms, 96 k-points, further k-points of its own for the field's response): 45 s on 16 vCPUs (AMD EPYC).", "Our DFT code, RPA@r²SCAN dielectric matrix at one q-point with its ground state (12 atoms, 2 k-points, 1,300 empty bands, 150 eV screening cutoff): 28 s on 16 vCPUs (Intel Xeon).", "Our DFT code, DD-RSH-CAM single point (12 atoms, 80 k-points): 60 s on 16 vCPUs (Intel Xeon).", "Our DFT code, DD-RSH-CAM's screened stand-in single point with band energies (12 atoms, 80 k-points, bands at 6 k-points): 2.1 min on 16 vCPUs (Intel Xeon).", "Our DFT code, r²SCAN single point, 2 runs (12 atoms): 8 s (36 k-points) and 18 s (175 k-points) on 4 vCPUs (AMD EPYC).", "Our DFT code, r²SCAN single point with band energies (12 atoms, 96 k-points, bands at 65 k-points): 12 s on 16 vCPUs (AMD EPYC).", "Our DFT code, r²SCAN single point with band energies, 2 runs (12 atoms, 96 k-points): 12 s (bands at 6 k-points) and 19 s (bands at 22 k-points) on 4 vCPUs (AMD EPYC).", "Our DFT code, HSE06 single point with band energies (12 atoms, 80 k-points, bands at 6 k-points): 1.9 min on 16 vCPUs (Intel Xeon).", "Our DFT code, r²SCAN single point with band energies (12 atoms, 80 k-points, bands at 4 k-points): 12 s on 4 vCPUs (Intel Xeon).", "Our DFT code, r²SCAN DFPT Γ-point phonons, permittivity and Born charges with their ground state (12 atoms, 96 k-points, further k-points of its own for the field's response): 1.7 min on 16 vCPUs (Intel Xeon).", "pydefect, finite-size charge corrections, 26 runs: 2 to 3 s each on 4 vCPUs (AMD EPYC), summing to 60 s.", "Its runs, timed or not, include those on the perfect crystal, and the semilocal search for the defect's structures."]}}